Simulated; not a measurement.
{"formula": "BaSr2Cu3O6", "space_group": "P4/mmm", "property": "magnetocrystalline anisotropy and orbital moments", "method": {"name": "r²SCAN with spin–orbit coupling, by second variation with a local stand-in for r²SCAN's exchange–correlation kernel in the spins' response", "program": "dft", "known_error": "On 20 ferromagnetic metals in our tests, given their measured structures and orders, it had the measured easy direction for 15 and the anisotropy constant within a factor of two for 10, but another order can reverse its sign."}, "notes": ["These values belong to the calculated collinear order, which may well not be the real one, and another order would have others.", "The finest k-mesh has 1,176 points, with 196 empty bands and a smearing of 0.1 eV.", "The remaining notes are on the crystal's structure and ground state.", "r²SCAN+U can choose the wrong magnetic order, or give one to a crystal that really has none."], "caution": "The crystal's structure or ground state is in some doubt; see the notes after the results.", "values": {"anisotropy_constant_MJ_per_m3": null}, "structure": {"cell": {"a": 3.832, "c": 12.286}, "sites": [["Ba", "1a", 0, 0, 0], ["Sr", "2g", 0, 0, 0.3033], ["Cu", "1d", 0.5, 0.5, 0.5], ["Cu", "2h", 0.5, 0.5, 0.1691], ["O", "2h", 0.5, 0.5, 0.3556], ["O", "4i", 0, 0.5, 0.1591]], "relaxed_in": "r²SCAN+U (U = 3 eV on Cu)", "starting_structure": "a calculated one from the Alexandria database"}, "ground_state": {"method": "r²SCAN+U", "program": "dft", "energy_above_hull_meV_per_atom": 121, "magnetic_order": "ferrimagnetic", "kind_of_order_is_decided_in_this_method": false}, "notes_on_the_results": {"notes": ["None of the figures below is given as a value, since it is an oxide or a halide that comes out as a metal, which is often false and then spoils the anisotropy.", "Spin–orbit coupling is added to the collinear state by second variation. In r²SCAN the spin moments within atomic spheres are Cu1 0.20, Cu2 ±0.23, O1 0.10 μB. This calculation leaves out the U, so its moments and gap differ from the ground state's.", "The easy axis comes out as c. Spins at right angles to it, along a, cost 0.63 meV per magnetic atom more, so K = 1.12 MJ/m³, to within about 0.28 from the k-points and their smearing.", "Orbital moments within atomic spheres, in second variation, with the spins along c and then along a, and positive where parallel to the atom's spin: Cu1 0.072 and 0.024; Cu2 0.030 and 0.010; O1 0.024 and 0.000 μB.", "In the calculated order, spins are opposed in all of the Cu2–Cu2 pairs at 3.83 Å and in all at 4.15 Å. An element's sites are numbered as they come in the structure. The real crystal's pattern can be another.", "The remaining notes are on the crystal's structure and ground state.", "The magnetic order is undecided, since the lowest states are too close to rank with confidence.", "The ground state's Fermi level lies about 0.5 eV below a gap of about 0.5 eV, with 2 holes between them for every 24 atoms.", "The crystal comes out as a metal with its U, which suits insulators: a U favours moments, and an order of charges or orbitals that would open a gap can be missed."]}, "run_times": {"this_property": ["r²SCAN single point with force-theorem magnetic anisotropy, 4 runs (24 atoms, 147 k-points, spin-polarised): from 71 s to 4.9 min (1,176-point k-mesh for the non-self-consistent bands) on 16 vCPUs, summing to 12 min.", "pymatgen, Ewald sums of magnetic dipoles: 1 s on 4 vCPUs (AMD EPYC).", "Together these used 3.1 vCPU-hours."]}}